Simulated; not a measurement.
{"formula": "HgCd2S3", "space_group": "Cmc2_1", "property": "point defect", "of": {"defect": "interstitial S"}, "method": {"name": "r²SCAN+rVV10 supercell at one k-point, searched from several starting structures in PBEsol, corrected for its size, and set against HSE06's band edges", "program": "VASP 6.6.1, with our DFT code for the band edges and the permittivity, and pydefect 0.10.1 for the correction"}, "notes": ["Charges from +2 to −2 were calculated, in a supercell of 48 atoms whose images lie 9.9 Å apart. There, at one mean-value k-point, away from Γ, VASP relaxed 16 defect structures with PBEsol, and then, with r²SCAN+rVV10, the best at each charge that the defect held. A relaxation stops, often at its first step in the second functional, once it is predicted to gain under 4 meV more in the first or 8 meV in the second, and that gain is counted. One that runs out of steps may have up to 50 meV left. The size correction (after Kumagai and Oba) uses a static permittivity of 11.0 to 12.2 by axis.", "The remaining notes are on the crystal's structure and ground state.", "Without spin–orbit coupling, a narrow gap in r²SCAN+rVV10 of a compound of Sb, Te, Hg or Tl can be too wide as well as too narrow."], "caution": "Some of these results are doubtful; see the notes after them.", "values": {"host_band_gap_eV": 1.61, "stable_charges": [2, 1, 0], "transition_levels": [{"charges": "+2/+1", "above_valence_band_eV": 0.4, "below_conduction_band_eV": 1.21}, {"charges": "+1/0", "above_valence_band_eV": 0.57, "below_conduction_band_eV": 1.05}], "formation_energy_with_fermi_level_at_valence_band_top_eV": {"+2": 0.37, "+1": 0.77, "0": 1.33, "-1": 3.62, "-2": 5.52}, "formation_energy_with_fermi_level_in_mid_gap_eV": 1.33, "growth_for_these_energies": {"favours_the_defect": "most", "chemical_potentials_from_elements_at_0_K_eV": {"S": 0.0}, "in_equilibrium_with": ["the phases into which the crystal would decompose, in its place", "elemental S"]}, "opposite_growth": {"chemical_potentials_from_elements_at_0_K_eV": {"S": -0.48}, "in_equilibrium_with": ["the phases into which the crystal would decompose, in its place", "elemental Hg", "solid HgS from the Materials Project"], "adds_to_formation_energy_eV": 0.48}, "unpaired_electrons": {"+2": 0, "+1": 1, "0": 0}, "capture_of_a_carrier": {"charge_before": 1, "captures": "electron", "zero_phonon_line_eV": 1.05, "relaxation_energy_eV": 0.46, "mean_phonon_energy_meV": 30, "huang_rhys_factor": null, "classical_barrier_to_nonradiative_capture_eV": 0.19, "emission_peak_if_radiative_eV": 0.59, "emission_width_at_300_K_eV": 0.38}}, "structure": {"cell": {"a": 12.447, "b": 7.189, "c": 6.767}, "sites": [["Hg", "4a", 0, 0.1678, 0], ["Cd", "8b", 0.1669, 0.3331, 0.4997], ["S", "4a", 0, 0.1683, 0.6216], ["S", "8b", 0.1679, 0.3351, 0.125]], "relaxed_in": "r²SCAN+rVV10", "starting_structure": "a calculated one from the Alexandria database"}, "ground_state": {"method": "r²SCAN+rVV10", "program": "our DFT code", "energy_above_hull_meV_per_atom": 17, "magnetic_order": "none"}, "notes_on_the_results": {"notes": ["Aligned by the mean electrostatic potential, HSE06's valence-band top lies 0.36 eV below r²SCAN+rVV10's, and its conduction-band bottom 0.28 eV above r²SCAN+rVV10's, whose gap is 0.98 eV with the supercell's settings. These values leave out spin–orbit coupling, which narrows the ground state's gap by 0.02 eV. Unless it is said below, a deep level stays put while those edges move, so its depth changes by that edge's shift.", "At a charge of 0, it has 1 S at 2.06 Å and 1 Hg at 2.50 Å, and one S atom has moved 1.0 Å away from it. At a charge of +1, with one unpaired electron and 70% of the atoms' spin on two S, it has 1 S at 1.99 Å, and one S atom has moved 0.9 Å away from it. At a charge of +2, it has 2 S at 2.09 Å, and 2 S atoms have moved 0.9 Å off their sites.", "These energies put the crystal 17 meV per atom above its competing phases of other formulas, which is within the functional's error, so it is taken as level with them, which narrows the chemical potentials' range or fixes them.", "At a charge of +1 the defect can capture an electron from the conduction-band bottom, which frees 1.05 eV. The atoms then move, by 6.9 amu^½ Å in mass-weighted distance, and give 0.46 eV to phonons, so the emission peaks at 0.59 eV. Of that relaxation, 0.13 eV is the correction for the cell's size, mostly for the ions' polarisation beyond it. The motion and its forces are only those within the cell. By the forces that set off that motion, the phonons' mean energy is 30 meV, and so the Huang–Rhys factor is 15. That makes the band 0.28 eV wide at half its height in the cold, and 0.38 eV at 300 K. The two states' parabolas cross 0.19 eV up, which is the classical barrier to capture without light. Any error in HSE06's gap passes into these energies. Stiff modes rule the phonons' mean energy, and far softer ones the atoms' motion, so that Huang–Rhys factor can't be trusted. In our tests in GaN, this method's emission peaks were 0.15 to 0.9 eV too low.", "The charge +1 is stable by only 0.08 eV, which is within this method's error, so it may not be stable at all. Each charge's spin was chosen at a k-point that splits degenerate levels, and in PBEsol unless another came close there, so a higher one may be the true one. Only its likeliest places were calculated, so a lower one may have been missed. Only the nearest neighbours are listed, so longer bonds may be left out."], "on_the_method": {"known_error": "This sort of defect wasn't checked systematically, but donors' levels deeper than 0.1 eV were 0.4 eV from measured ones on average, and anion vacancies' 0.6 eV; formation energies were 0.5 eV off for Schottky and Frenkel pairs, nearly all in halides, and a like calculation of neutral oxygen vacancies was 0.8 eV off."}}, "run_times": {"this_property": ["Our DFT code, r²SCAN single point, 2 runs (12 atoms): 9 s (36 k-points) and 24 s (128 k-points) on 4 vCPUs (AMD EPYC).", "Our DFT code, r²SCAN single point with band energies, 2 runs (12 atoms, 36 k-points): 11 s (bands at 4 k-points) and 29 s (bands at 55 k-points) on 4 vCPUs (AMD EPYC).", "Our DFT code, HSE06 single point (12 atoms, 64 k-points): 2.5 min on 16 vCPUs (Intel Xeon).", "Our DFT code, r²SCAN single point with band energies (12 atoms, 64 k-points, bands at 4 k-points): 25 s on 4 vCPUs (Intel Xeon).", "Our DFT code, r²SCAN DFPT Γ-point phonons, permittivity and Born charges with their ground state (12 atoms, 96 k-points, 336-point k-mesh for the density and further k-points of its own for the field's response): 4.8 min on 16 vCPUs (Intel Xeon).", "pydefect, finite-size charge corrections, 16 runs: 2 s each on 4 vCPUs (Intel Xeon), summing to 32 s.", "Its runs, timed or not, include those on the perfect crystal, and any on an element, but not those behind its hull of competing phases."]}}